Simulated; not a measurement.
{"formula": "Cr6CN3", "space_group": "R3", "property": "magnetic ground state among collinear orders", "method": {"name": "r²SCAN", "program": "dft", "known_error": "On metals of V to Ni other than oxides and halides in our tests, it told rightly whether a magnet has a net moment or is an antiferromagnet in 82 of 96, made strong magnets' net moments 14% too large on average, and gave moments to 13 of 22 that have no magnetic order. Its competing phases and elements may have used any of our builds. Put on one zero, their energies agreed within 0.13 meV per atom in nine of ten, but about one magnetic run in fifty ended in another state."}, "notes": ["The moments are spins alone, and a site's is that within a sphere whose radius is about 0.4 of its atom's shortest bond.", "A label such as Cr1 counts that element's sites, in the structure's order.", "Plain r²SCAN's moments in the antiferromagnetic metals that we tested were about right where the measured ones are large, but 1 to 2 μB too high where those are about 2 μB or less. Plain r²SCAN also gives moments, small or large, to many metals that have no magnetic order.", "r²SCAN puts the magnetic metals Cr, Fe and Co too low in energy beside many of their compounds, so this crystal's energy above the hull may be too high."], "caution": "Some of these results are doubtful; see the notes after them.", "values": {"magnetic_order": "antiferromagnetic", "kind_of_order_is_decided_in_this_method": true, "net_moment_μB_per_formula_unit": 0.0, "site_moments_μB": {"Cr1": [1.83, -1.83, 1.63, -1.63], "Cr2": [1.75, -1.75, 1.71, -1.71, 1.58, -1.58], "C": [0.12, -0.12], "N1": [0.09, -0.09], "N2": [0.08, -0.08], "N3": [0.08, -0.08]}, "list_of_orders": [{"order": "the ground state's order (spins opposed in 2/3 of the Cr2–Cr2 pairs at 2.70 Å, 2/3 of the Cr1–Cr2 pairs at 2.82 Å, 2/3 at 2.85 Å, 2/3 at 2.88 Å, none at 3.97 Å and none at 3.99 Å)", "energy_meV_per_magnetic_atom": -151}, {"order": "spins opposed in 2/3 of the Cr2–Cr2 pairs at 2.70 Å, 2/3 of the Cr1–Cr2 pairs at 2.82 Å, 2/3 at 2.85 Å, 2/9 at 2.88 Å, none at 3.97 Å and 4/9 at 3.99 Å", "energy_meV_per_magnetic_atom": -131}, {"order": "spins opposed in 2/3 of the Cr2–Cr2 pairs at 2.70 Å, 2/3 of the Cr1–Cr2 pairs at 2.82 Å, all at 2.85 Å, 1/3 at 2.88 Å, 1/3 at 3.97 Å and 1/3 at 3.99 Å", "energy_meV_per_magnetic_atom": -118}, {"order": "parallel spins", "energy_meV_per_magnetic_atom": 0}]}, "structure": {"cell": {"a": 4.883, "c": 14.08}, "sites": [["Cr", "9b", -0.0021, 0.6779, 0], ["Cr", "9b", 0.0165, 0.3457, 0.1676], ["C", "3a", 0, 0, 0.9069], ["N", "3a", 0, 0, 0.0929], ["N", "3a", 0, 0, 0.4074], ["N", "3a", 0, 0, 0.5928]], "relaxed_in": "r²SCAN", "starting_structure": "a calculated one from the Alexandria database"}, "ground_state": {"method": "r²SCAN", "program": "dft", "energy_above_hull_meV_per_atom": 189}, "notes_on_the_results": {"notes": ["By their coarse meshes of k-points, the list's energies can be several meV off.", "Spins are opposed in 2/3 of the Cr2–Cr2 pairs at 2.70 Å and in 2/3 of the Cr1–Cr1 pairs at 2.72 Å. The spins form alternating (100) layers, 1.4 Å apart. The pairs that N bridges at over 140° are Cr–N–Cr at 3.97 Å (172°) and 3.99 Å (172 to 173°), all parallel.", "This is the lowest state found from 35 collinear starts. The list's distances and energies, per Cr, are from rougher runs with fewer k-points, on one structure close to the final one. With the two compared states relaxed and with the full k-points, this state lies 147 meV per Cr below parallel spins. The list leaves out further states, from −100 up.", "By our own fit to the orders' energies, the couplings compete. So a non-collinear order, which this search leaves out, is likely to be lower.", "Parallel spins gain 7.4 meV per Cr when they are relaxed from the opposed order's symmetrised structure and larger moments. The comparison of the orders is with that state.", "In its magnetic order, a distortion strains the crystal by up to 1.3% and shifts atoms by up to 0.04 Å, which is averaged out in the structure that is given. Before that averaging, 1/3 of Cr2 has 3 N (1 at 1.94, 1 at 2.02 and 1 at 2.03 Å), 1/3 has 3 N (1 at 1.94 and 2 at 2.05 Å) and 1/3 has 3 N (1 at 1.99, 1 at 2.01 and 1 at 2.04 Å); 1/3 of Cr1 has 3 N (1 at 1.93, 1 at 1.98 and 1 at 2.04 Å), 1/3 has 3 N (1 at 1.96, 1 at 1.98 and 1 at 2.05 Å) and 1/3 has 3 N (1 at 1.94, 1 at 1.95 and 1 at 2.03 Å)."]}}